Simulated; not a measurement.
{"material": "Au(001) on TiO₂-ended SrTiO₃(001) (cubic perovskite structure)", "family": "metal films on oxides and halides", "design": {"metal": "Au(001)", "substrate": "SrTiO3(001):TiO2"}, "interface": "Au(001) on TiO₂-ended SrTiO₃(001) (cubic perovskite structure)", "metal_structure": "fcc", "model": "A clean film on a clean face, at 0 K. It is strained to a common cell with at least six of its atoms to a layer, and never to a smaller one or a multiple of that, even where the two lattices match, so it usually meets the face at many different sites. The work of adhesion is the work to part them, or twice the metal's surface energy if that is less. The contact angle follows from it by the Young–Dupré equation.", "method": "r²SCAN+rVV10 with PAW at 450 eV, in the DFT code. The learned potential PET-MAD searched for the face's reconstruction and the film's placing, and DFT relaxed the lowest that it found, with the ceramic's lower half held and the film's outer layers rigid. There is no dipole correction. Each material's crystal and surface energy, and an insulator's band edges, were calculated once beforehand, and aren't among this design's timed runs.", "check_against_measurements": {"summary": "The work of adhesion was compared with published wetting, mostly read at second hand (Harding 1970, Ogino 1973, Li 1992, Gladkikh 2015, and others). Nearly all is of liquid drops, whose works were divided by 0.78, the median ratio of the liquids' measured tensions to the calculated surface energies. On 46 pairs, changes were 0.73 J/m² off, against 0.84 for predicting none, but changes of substrate alone were no better than predicting none, and Fe, Co and Ni on silica came out about 1 J/m² too low. So the least change is supported only for a change of metal. A single contact angle, fitted to all pairs, does better, at 0.60. Pairs that reacted in the laboratory were left out, though some are allowed here, such as Ti on MgO. The angle was not scored, and the height and the barrier are unchecked. Three pairs that were found later, on Y₂O₃ and BaTiO₃, were missed by 0.4 to 0.6 J/m², and leave those figures nearly as they are. Only 16 of the listed crystals were compared, so the rest are unchecked, as are films of Sb, Bi and compounds.", "properties": {"work of adhesion": {"bar": "missed, with an error in a change of 0.73 J/m² where at most 0.45 was allowed, and 73% of signs right where 80% were needed", "least_change_taken_as_resolved": "0.8 J/m²"}}, "failed": {"a work of adhesion's change between two substrates": "an error in a change of 0.68 J/m², against a bar of 0.45 and 0.60 for predicting no change"}}, "warnings": ["A barrier below about 1 eV may be no barrier at all, since r²SCAN's Fermi level stops near its own conduction edge, which lies up to 0.8 eV below HSE06's.", "There is no Hubbard U, and no spin unless the metal is a magnet, so electrons that pass to the oxide's cations are poorly described."], "work_of_adhesion_J_per_m2": 0.92, "work_to_part_J_per_m2": 0.92, "work_to_part_before_sides_relax_J_per_m2": 1.01, "work_to_part_by_PET_MAD_J_per_m2": 0.37, "contact_angle_degrees": 110, "metal_surface_energy_J_per_m2": 1.39, "ceramic_surface_energy_mean_of_both_faces_J_per_m2": 1.43, "first_layer_above_highest_ceramic_atom_angstrom": 2.47, "first_layer_to_nearest_ceramic_atom": {"Au–Sr": {"least_angstrom": 4.52, "mean_angstrom": 4.7}, "Au–O": {"least_angstrom": 2.4, "mean_angstrom": 2.81}, "Au–Ti": {"least_angstrom": 2.85, "mean_angstrom": 3.11}}, "in_the_top_angstrom_of_a_cell_of_the_bare_face": "2 O and 1 Ti", "area_angstrom2": 75.9, "film_principal_strains": [0.0019, 0.0019], "angle_as_laid_between_film_shortest_in_plane_bond_and_face_shortest_repeat_degrees": 26.6, "k_mesh": [3, 3, 1], "electron_barrier_with_HSE06_edges_eV": 0.69, "ceramic_HSE06_gap_on_its_mesh_eV": 3.36, "barrier_range_over_the_middle_atoms_eV": 0.25, "barrier_definition": "The bulk's HSE06 conduction edge, lined up on the electrostatic potential at the slab's middle atoms, less the slab's r²SCAN+rVV10 Fermi level. The range is the span of those atoms' line-ups. That span is between single sites of a thin, relaxed slab, and isn't the mean's error. In 173 test designs the innermost atoms alone moved the mean by at most about 0.25 eV.", "bulk_HSE06_and_r2SCAN_edges_seconds_on_16_CPUs": 19, "structure_relaxed_by_PET_MAD": {"cell_angstrom": [[3.897, 7.794, 0.0], [-7.794, 3.897, 0.0], [0.0, 0.0, 29.618]], "elements": ["Sr", "Sr", "Sr", "Sr", "Sr", "O", "O", "O", "O", "O", "Ti", "Ti", "Ti", "Ti", "Ti", "O", "O", "O", "O", "O", "O", "O", "O", "O", "O", "Sr", "Sr", "Sr", "Sr", "Sr", "O", "O", "O", "O", "O", "Ti", "Ti", "Ti", "Ti", "Ti", "O", "O", "O", "O", "O", "O", "O", "O", "O", "O", "Sr", "Sr", "Sr", "Sr", "Sr", "O", "O", "O", "O", "O", "Ti", "Ti", "Ti", "Ti", "Ti", "O", "O", "O", "O", "O", "O", "O", "O", "O", "O", "Au", "Au", "Au", "Au", "Au", "Au", "Au", "Au", "Au", "Au", "Au", "Au", "Au", "Au", "Au", "Au", "Au", "Au", "Au", "Au", "Au", "Au", "Au", "Au", "Au", "Au", "Au", "Au", "Au", "Au", "Au", "Au", "Au", "Au", "Au", "Au"], "positions_angstrom": [[-3.896, 3.898, 5.688], [-3.896, 7.795, 5.688], [-7.793, 3.898, 5.688], [0.001, 3.898, 5.688], [0.001, 7.795, 5.688], [-1.949, 5.846, 5.5], [-1.949, 9.743, 5.5], [-5.846, 5.846, 5.5], [1.948, 5.846, 5.5], [-1.949, 1.948, 5.5], [-1.947, 5.846, 7.4], [-1.947, 9.743, 7.4], [-5.844, 5.846, 7.4], [1.95, 5.846, 7.4], [-1.947, 1.949, 7.4], [-3.897, 5.846, 7.446], [-3.897, 9.743, 7.446], [0.0, 1.949, 7.446], [0.0, 5.846, 7.446], [-3.897, 1.949, 7.446], [-1.947, 3.897, 7.447], [-1.947, 7.794, 7.447], [-5.844, 3.897, 7.447], [-5.844, 7.794, 7.447], [1.95, 7.794, 7.447], [-3.897, 3.897, 9.417], [-3.897, 7.794, 9.417], [0.0, 0.0, 9.417], [0.0, 3.897, 9.417], [0.0, 7.794, 9.417], [-1.949, 5.846, 9.417], [-1.949, 9.743, 9.417], [-5.846, 5.846, 9.417], [1.948, 5.846, 9.417], [-1.949, 1.948, 9.417], [-1.945, 5.836, 11.335], [-1.949, 9.728, 11.34], [-5.846, 5.839, 11.335], [1.951, 5.834, 11.32], [-1.944, 1.937, 11.337], [-3.892, 5.853, 11.377], [-3.907, 9.752, 11.354], [-0.0, 1.953, 11.362], [0.005, 5.85, 11.364], [-3.904, 1.954, 11.376], [-1.948, 3.898, 11.371], [-1.951, 7.799, 11.364], [-5.846, 3.912, 11.379], [1.949, 3.909, 11.351], [1.945, 7.792, 11.37], [-3.884, 3.871, 13.364], [-3.883, 7.777, 13.384], [-3.879, 11.671, 13.382], [0.019, 3.882, 13.389], [0.014, 7.771, 13.39], [-1.914, 5.857, 13.325], [-2.014, 9.757, 13.314], [-5.856, 5.923, 13.328], [1.943, 5.831, 13.373], [-1.952, 1.93, 13.317], [-1.93, 5.774, 15.187], [-1.885, 9.679, 15.184], [-5.789, 5.774, 15.188], [1.991, 5.814, 15.227], [-1.894, 1.908, 15.183], [-3.907, 5.869, 15.207], [-3.929, 9.832, 15.324], [-0.029, 1.968, 15.2], [-0.034, 5.844, 15.326], [-3.937, 1.984, 15.177], [-1.982, 3.914, 15.2], [-1.981, 7.83, 15.19], [-5.852, 3.944, 15.185], [1.962, 3.934, 15.367], [1.876, 7.828, 15.292], [-2.779, 6.54, 17.944], [-0.197, 5.285, 17.874], [-5.404, 7.806, 17.842], [-4.098, 3.945, 17.952], [-1.498, 2.673, 17.967], [-6.701, 5.24, 17.956], [-1.457, 9.133, 17.988], [1.161, 7.872, 17.894], [-4.042, 10.406, 17.865], [-3.468, 8.485, 19.961], [-0.803, 7.19, 19.978], [1.778, 5.891, 19.928], [-4.757, 5.916, 19.974], [-2.131, 4.626, 19.986], [0.463, 3.34, 19.964], [-6.05, 3.29, 19.989], [-3.419, 2.0, 20.0], [-0.833, 0.677, 19.973], [-2.788, 6.554, 22.068], [-0.19, 5.255, 22.068], [-5.386, 7.853, 22.068], [-4.087, 3.956, 22.068], [-1.489, 2.657, 22.068], [-6.685, 5.255, 22.068], [-1.489, 9.152, 22.068], [1.109, 7.853, 22.068], [-4.087, 10.451, 22.068], [-3.438, 8.503, 24.118], [-0.84, 7.204, 24.118], [1.758, 5.905, 24.118], [-4.737, 5.905, 24.118], [-2.139, 4.606, 24.118], [0.459, 3.307, 24.118], [-6.036, 3.307, 24.118], [-3.438, 2.008, 24.118], [-0.84, 0.709, 24.118]]}, "structure_relaxed_by_DFT": {"cell_angstrom": [[3.897, 7.794, 0.0], [-7.794, 3.897, 0.0], [0.0, 0.0, 29.618]], "elements": ["Sr", "Sr", "Sr", "Sr", "Sr", "O", "O", "O", "O", "O", "Ti", "Ti", "Ti", "Ti", "Ti", "O", "O", "O", "O", "O", "O", "O", "O", "O", "O", "Sr", "Sr", "Sr", "Sr", "Sr", "O", "O", "O", "O", "O", "Ti", "Ti", "Ti", "Ti", "Ti", "O", "O", "O", "O", "O", "O", "O", "O", "O", "O", "Sr", "Sr", "Sr", "Sr", "Sr", "O", "O", "O", "O", "O", "Ti", "Ti", "Ti", "Ti", "Ti", "O", "O", "O", "O", "O", "O", "O", "O", "O", "O", "Au", "Au", "Au", "Au", "Au", "Au", "Au", "Au", "Au", "Au", "Au", "Au", "Au", "Au", "Au", "Au", "Au", "Au", "Au", "Au", "Au", "Au", "Au", "Au", "Au", "Au", "Au", "Au", "Au", "Au", "Au", "Au", "Au", "Au", "Au", "Au"], "positions_angstrom": [[-3.896, 3.898, 5.688], [-3.896, 7.795, 5.688], [-7.793, 3.898, 5.688], [0.001, 3.898, 5.688], [0.001, 7.795, 5.688], [-1.949, 5.846, 5.5], [-1.949, 9.743, 5.5], [-5.846, 5.846, 5.5], [1.948, 5.846, 5.5], [-1.949, 1.948, 5.5], [-1.947, 5.846, 7.4], [-1.947, 9.743, 7.4], [-5.844, 5.846, 7.4], [1.95, 5.846, 7.4], [-1.947, 1.949, 7.4], [-3.897, 5.846, 7.446], [-3.897, 9.743, 7.446], [0.0, 1.949, 7.446], [0.0, 5.846, 7.446], [-3.897, 1.949, 7.446], [-1.947, 3.897, 7.447], [-1.947, 7.794, 7.447], [-5.844, 3.897, 7.447], [-5.844, 7.794, 7.447], [1.95, 7.794, 7.447], [-3.897, 3.897, 9.417], [-3.897, 7.794, 9.417], [0.0, 0.0, 9.417], [0.0, 3.897, 9.417], [0.0, 7.794, 9.417], [-1.949, 5.846, 9.417], [-1.949, 9.743, 9.417], [-5.846, 5.846, 9.417], [1.948, 5.846, 9.417], [-1.949, 1.948, 9.417], [-1.922, 5.826, 11.333], [-1.929, 9.718, 11.336], [-5.823, 5.83, 11.335], [1.972, 5.826, 11.318], [-1.921, 1.926, 11.335], [-3.906, 5.861, 11.376], [-3.921, 9.76, 11.349], [-0.013, 1.96, 11.358], [-0.007, 5.859, 11.366], [-3.918, 1.961, 11.379], [-1.963, 3.904, 11.37], [-1.966, 7.804, 11.358], [-5.861, 3.918, 11.381], [1.932, 3.916, 11.351], [1.929, 7.797, 11.368], [-3.881, 3.873, 13.362], [-3.88, 7.78, 13.389], [-3.878, 11.68, 13.388], [0.02, 3.881, 13.397], [0.01, 7.777, 13.395], [-1.918, 5.864, 13.324], [-2.04, 9.753, 13.313], [-5.867, 5.935, 13.327], [1.946, 5.836, 13.383], [-1.955, 1.927, 13.315], [-1.94, 5.789, 15.186], [-1.887, 9.694, 15.181], [-5.791, 5.78, 15.188], [1.978, 5.833, 15.232], [-1.901, 1.928, 15.183], [-3.911, 5.865, 15.195], [-3.936, 9.851, 15.354], [-0.036, 1.96, 15.189], [-0.035, 5.83, 15.327], [-3.943, 1.988, 15.153], [-1.987, 3.914, 15.183], [-1.984, 7.828, 15.181], [-5.852, 3.942, 15.166], [1.967, 3.934, 15.372], [1.849, 7.827, 15.302], [-2.796, 6.546, 17.878], [-0.218, 5.318, 17.78], [-5.436, 7.784, 17.744], [-4.11, 3.942, 17.873], [-1.491, 2.695, 17.914], [-6.715, 5.231, 17.89], [-1.443, 9.116, 17.938], [1.195, 7.898, 17.785], [-4.014, 10.377, 17.759], [-3.476, 8.481, 19.873], [-0.784, 7.186, 19.887], [1.786, 5.89, 19.782], [-4.763, 5.917, 19.869], [-2.134, 4.63, 19.886], [0.463, 3.352, 19.878], [-6.055, 3.285, 19.889], [-3.414, 1.996, 19.901], [-0.833, 0.665, 19.879], [-2.787, 6.552, 21.918], [-0.189, 5.252, 21.918], [-5.385, 7.85, 21.918], [-4.086, 3.954, 21.918], [-1.488, 2.654, 21.918], [-6.684, 5.252, 21.918], [-1.488, 9.15, 21.918], [1.11, 7.85, 21.918], [-4.086, 10.449, 21.918], [-3.437, 8.5, 23.968], [-0.839, 7.201, 23.968], [1.759, 5.902, 23.968], [-4.736, 5.902, 23.968], [-2.138, 4.603, 23.968], [0.46, 3.304, 23.968], [-6.035, 3.304, 23.968], [-3.437, 2.005, 23.968], [-0.839, 0.706, 23.968]]}, "run_times": ["search of a film's placings with PET-MAD (111 atoms): 81 s on 16 vCPUs (AMD EPYC).", "r²SCAN+rVV10 relaxation of a slab, 5 runs (36 to 111 atoms): 56 to 477 s each on 16 vCPUs (AMD EPYC, Intel Xeon).", "r²SCAN+rVV10 levels of a slab (111 atoms): 165 s on 16 vCPUs (AMD EPYC)."]}